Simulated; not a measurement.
{"formula": "Na2ZnGe2Se6", "space_group": "I4/mcm", "property": "relaxed structure and ground state", "method": {"name": "PBEsol", "program": "dft", "in_general": "The crystal is relaxed with density functional theory in a plane-wave PAW code, using PBEsol, a GGA functional, with spin. DFT starts from a learned potential's guess (PET-MAD or PET-OMat) where that lies near the starting structure, and from the starting structure too where the guess goes far. A few collinear magnetic orders are tried wherever a moment survives, and the relaxation keeps the starting symmetry unless such an order lowers it. All this is at 0 K, for perfectly ordered crystals, without zero-point energy, spin–orbit coupling, a Hubbard U or long-range dispersion forces."}, "values": {"volume_Å3_per_atom": 25.31, "density_g_per_cm3": 4.36, "formation_energy_eV_per_atom": -0.598, "band_gap_eV": 1.2, "least_direct_gap_eV": 1.3, "magnetic_order": "none"}, "structure": {"cell": {"a": 7.734, "c": 18.62}, "sites": [["Na", "8f", 0, 0, 0.116], ["Zn", "4b", 0, 0.5, 0.25], ["Ge", "8g", 0, 0.5, 0.0856], ["Se", "8h", 0.1658, 0.6658, 0], ["Se", "16l", 0.1703, 0.6703, 0.3375]], "relaxed_in": "PBEsol", "starting_structure": "a measured one from the Crystallography Open Database", "before_relaxation": {"space_group": "I4/mcm", "cell": {"a": 7.757, "c": 18.734}, "sites": [["Na", "8f", 0, 0, 0.1171], ["Zn", "4b", 0, 0.5, 0.25], ["Ge", "8g", 0, 0.5, 0.0853], ["Se", "8h", 0.1623, 0.6623, 0], ["Se", "16l", 0.1683, 0.6683, 0.3386]]}}, "measured": ["Measured at an unlisted temperature: a = 7.757 Å and c = 18.734 Å (Zhou et al., Dalton Transactions, 2016; COD 7038847). The relaxed volume is 1.2% smaller. In the measured cell, the relaxed fractional coordinates put every atom within 0.04 Å of its measured place."], "notes_on_the_results": {"notes": ["Relaxed Na₂ZnGe₂Se₆: space group I4/mcm, 22 atoms in the primitive cell, 25.31 Å³ per atom, 4.36 g/cm³", "Neighbours: Na has 8 Se (4 at 3.00 and 4 at 3.60 Å). Zn has 4 Se at 2.47 Å [ZnSe₄ tetrahedron, angles 98 to 116°]. Ge has 4 Se (2 at 2.35 and 2 at 2.42 Å) [GeSe₄ tetrahedron, angles 97 to 114°]. Se1 has 2 Ge at 2.42 Å (83° apart) and 4 Na at 3.60 Å. Se2 has 1 Ge at 2.35 Å, 1 Zn at 2.47 Å (Ge–Se–Zn 79°) and 2 Na at 3.00 Å. The shortest Zn–Ge distance is 3.06 Å, Ge–Ge 3.19 Å and Na–Ge 3.91 Å.", "Formation energy: −0.598 eV per atom, from bcc Na (space group Im-3m), hcp Zn (space group P6_3/mmc), Ge (space group Fd-3m) and trigonal Se (space group P3_121).", "Magnetism: no moments survive from a start with parallel spins.", "Band gap (PBEsol): 1.20 eV, indirect, from a point near k = (0.24, 0.24, 0) to the zone-boundary point k = (0, 0, 1). The least direct gap is 1.30 eV, at the zone-boundary point k = (0, 0, 1). Here k is in the reciprocal axes of the conventional cell."]}, "run_times": {"this_calculation": ["PBEsol single point, 2 runs (22 atoms): 18 s (16 k-points, spin-polarised) and 21 s (75 k-points) on 4 vCPUs (AMD EPYC).", "PBEsol relaxation (22 atoms, 16 k-points, 8 steps): 29 s on 4 vCPUs (AMD EPYC).", "PBEsol single point with band energies (22 atoms, 3×3×3 k-mesh, bands at 41 k-points): 13 s on 16 vCPUs (Intel Xeon).", "PBEsol single point with band energies (22 atoms, 3×3×3 k-mesh, bands at 17 k-points): 24 s on 4 vCPUs (AMD EPYC).", "Together these used 9.6 vCPU-minutes."]}}